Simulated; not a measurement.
{"formula": "TaPt3", "space_group": "Pmmn", "property": "phonon-limited electrical resistivity", "method": {"name": "Harmonic phonons and their coupling to the electrons by linear response in PBEsol, with spin–orbit coupling, and then the Boltzmann equation, whose result our own script scales to the converged plasma energy", "program": "dft", "known_error": "In our tests on 16 heavy metals it gave 0.6 to 1.3 times the measured resistivities, and typically 0.85 times."}, "notes": ["The mesh of phonons stands for a supercell 11 Å wide. The electrons' smearing of 0.4 eV, with which the phonons were calculated, can hide a weak charge-density wave. For the sums over the Fermi surface, the phonons and their coupling were interpolated onto a much denser mesh.", "The resistivity that is given without an axis is the inverse of the conductivity's mean over directions, the mean free path is a mean too, and the plasma energy a root mean square.", "In our tests on 19 superconductors, which were without spin–orbit coupling, λ in PBEsol missed the value inferred from experiment by a factor of 1.4 on average.", "It's in PBEsol since we don't run r²SCAN's linear response with spin–orbit coupling."], "caution": "Some of these results are doubtful; see the notes after them.", "values": {"resistivity_300K_microohm_cm": 45, "resistivity_by_axis_300K_microohm_cm": {"a": 33, "b": 38, "c": 96}, "resistivity_rise_300K_percent_per_K": 0.35, "resistivity_77K_microohm_cm": 8.1, "resistivity_of_8nm_wire_along_best_of_three_axes_300K_microohm_cm": 48, "current_weighted_mean_free_path_300K_nm": 4.9, "drude_lifetime_300K_fs": 11, "electronic_thermal_conductivity_by_wiedemann_franz_300K_W_per_m_K": 16, "plasma_energy_eV": 3.1, "plasma_energy_by_axis_eV": {"a": 3.6, "b": 3.4, "c": 2.2}, "root_mean_square_fermi_speed_1e6_m_per_s": 0.33, "states_of_both_spins_at_fermi_level_per_eV_per_atom": 0.52, "electron_phonon_coupling_lambda": 0.37, "transport_electron_phonon_coupling": 0.36, "phonon_energy_below_which_half_of_the_transport_coupling_lies_meV": 14, "phonon_energy_below_which_half_of_the_resistivity_at_77K_lies_meV": 13}, "structure": {"origin_choice": 2, "cell": {"a": 4.584, "b": 5.563, "c": 4.892}, "sites": [["Ta", "2a", 0.25, 0.25, 0.1596], ["Pt", "2b", 0.25, 0.75, 0.1581], ["Pt", "4e", 0.25, -0.0001, 0.6658]], "relaxed_in": "r²SCAN", "starting_structure": "a measured one from the Crystallography Open Database"}, "ground_state": {"method": "r²SCAN", "program": "dft", "energy_above_hull_meV_per_atom": 0, "magnetic_order": "none"}, "notes_on_the_results": {"notes": ["The values aren't for the structure given, but for the one to which it relaxes again in PBEsol without spin–orbit coupling, where its volume is 1.4% smaller.", "In μΩ cm, the resistivity is 1207 times the transport coupling, λ_tr, over the square of the plasma energy in eV, times 0.97 for how fully 300 K excites the phonons, and times 1.04 for the rest: the current favours the states that scatter least, and the bands change within kT of the Fermi level. The rise with temperature and the value at 77 K are by Ziman's formula, which at 77 K lay 10 to 80% above the full Boltzmann equation in our tests.", "The wire is a square one along a, the best of three directions at right angles, whose walls scatter every electron diffusely. Wires in other directions may differ: in our two tests on cubic metals, they gave up to 7% more in NiAl, and about twice as much in ReO₃.", "The mean free path isn't scaled to the converged plasma energy, and its convergence with the mesh for the Fermi surface wasn't checked. With an eighth of the points on the mesh for the Fermi surface, the resistivity comes out within 1%, and the wire's differs by under 1%. The density of states on the mesh for the Fermi surface is 7% below the converged one, so λ is probably about as much too low. The figure that is given for the states at the Fermi level is the converged one, and not the mesh's. There were 2 runs, in which the phonons' mesh, the k-points and the Fermi surface's mesh stood for supercells of the following widths. At 11, 33 and 89 Å, the Fermi surface wasn't well resolved, and λ was 0.37. The run at 11, 33 and 133 Å gave this result. The phonons' own mesh wasn't refined. At q = (0, 0.5, 0), q = (0, 0.5, 0.5), q = (0.5, 0, 0), q = (0.5, 0, 0.5), q = (0.5, 0.5, 0) and q = (0.5, 0.5, 0.5) in the reciprocal axes of the cell that is given, where a distortion would double the primitive cell, the phonons are merely interpolated, so an instability there could be missed."]}, "run_times": {"this_property": ["PBEsol single point, 2 runs (8 atoms): 5 s (72 k-points) and 21 s (756 k-points) on 4 vCPUs (Intel Xeon).", "PBEsol relaxation (8 atoms, 300 k-points, 5 steps): 18 s on 4 vCPUs (Intel Xeon).", "PBEsol+SOC DFPT electron–phonon coupling with its ground state, Boltzmann resistivity and Eliashberg equations, 2 runs (8 atoms, 324 k-points, 12-point q-mesh): 2.5 h (6,144-point fine k- and q-mesh) and 3.8 h (20,736-point fine k- and q-mesh) on 60 vCPUs (Intel Xeon).", "Together these used 379 vCPU-hours."]}}